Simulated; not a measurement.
{"formula": "Ti2NbPt9", "space_group": "P4/mmm", "property": "Bader charges", "method": {"name": "r²SCAN, with Bader's analysis of the density", "program": "our DFT code", "known_error": "In our tests on over 100 crystals, our DFT code's and VASP's mean charges of an element differed by 0.01 e in the median, and by about 0.3 e at most, in perchlorates, where our DFT code's match a calculation with all the electrons."}, "notes": ["A Bader charge is not an oxidation state: in a salt it's usually smaller, and in an alloy it also counts how the atoms share the space.", "Our own script averages the atoms' charges, and gives any maximum of the density on a bond between two like atoms of a non-metal or metalloid to those atoms.", "Electrons between the atoms, as in an electride, count as an atom's unless the density has a maximum there.", "The values leave out spin–orbit coupling."], "caution": "The crystal's structure or ground state is in some doubt; see the notes after the results.", "structure": {"cell": {"a": 3.937, "c": 11.833}, "sites": [["Ti", "2g", 0, 0, 0.3369], ["Nb", "1a", 0, 0, 0], ["Pt", "1c", 0.5, 0.5, 0], ["Pt", "2e", 0, 0.5, 0.5], ["Pt", "2h", 0.5, 0.5, 0.334], ["Pt", "4i", 0, 0.5, 0.1683]], "relaxed_in": "r²SCAN", "starting_structure": "a calculated one from the Alexandria database"}, "values": {"mean_charges_e": {"Ti": 1.68, "Nb": 1.69, "Pt": -0.56}, "mean_basin_volumes_Å3": {"Ti": 8.9, "Nb": 11.6, "Pt": 17.1}}, "ground_state": {"method": "r²SCAN", "program": "our DFT code", "energy_above_hull_meV_per_atom": 55, "magnetic_order": "antiferromagnetic", "kind_of_order_is_decided_in_this_method": false}, "notes_on_the_results": {"notes": ["The remaining notes are on the crystal's structure and ground state.", "The magnetic order is undecided, since the lowest states are too close to rank with confidence. Only some starts reach its moments, and DFT often gives such a metal moments that the real one lacks, so this one's may not be real."]}, "run_times": {"this_property": ["Our DFT code, r²SCAN single point with Bader charges (24 atoms, 243 k-points, spin-polarised): 88 s on 16 vCPUs (AMD EPYC)."]}}